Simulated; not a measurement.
{"formula": "CuCl2", "space_group": "C2/m", "property": "relaxed structure and ground state", "method": {"name": "r²SCAN+D3", "program": "dft", "in_general": "The crystal is relaxed with density functional theory in a plane-wave PAW code, using r²SCAN+D3, with spin. That is r²SCAN, a meta-GGA functional, with the D3(BJ) correction for dispersion forces. DFT starts from a learned potential's guess (PET-MAD or PET-OMat) where that lies near the starting structure, and from the starting structure too where the guess goes far. A few collinear magnetic orders are tried wherever a moment survives, and the relaxation keeps the starting symmetry unless such an order lowers it. All this is at 0 K, for perfectly ordered crystals, without zero-point energy, spin–orbit coupling or a Hubbard U. D3 adds an attraction between pairs of atoms, whose strength goes by their elements and their numbers of neighbours. It is used with Becke–Johnson damping and without its three-body term. D4 has one, but its pair terms differ too, since they depend on charges and have other fitted numbers. In the binding between layers, chains or molecules, that difference outweighed the triples in about half of 38 crystals that we compared. For some elements the pairs' strength can change abruptly with the number of neighbours, which put steps of up to 75 meV per atom in the energies of their measured crystals as we scaled the cells. Such steps turned up with Cr, Mn, Fe, Co, Ni, Ge, Mo, Tc, Ru, Pd, In, Sn, W, Re, Tl and Pb, though seldom with some of them."}, "values": {"volume_Å3_per_atom": 21.35, "density_g_per_cm3": 3.49, "formation_energy_eV_per_atom": -0.767, "band_gap_eV": 1.14, "least_direct_gap_eV": 1.22, "magnetic_order": "antiferromagnetic", "net_spin_moment_μB_per_formula_unit": 0.0, "largest_atomic_spin_moment_μB": 0.57}, "structure": {"cell": {"a": 6.8, "b": 3.288, "c": 6.571, "beta": 119.31}, "sites": [["Cu", "2a", 0, 0, 0], ["Cl", "4i", 0.2717, 0, 0.7631]], "relaxed_in": "r²SCAN+D3", "starting_structure": "a measured one from the Crystallography Open Database", "before_relaxation": {"space_group": "C2/m", "cell": {"a": 6.904, "b": 3.299, "c": 6.635, "beta": 119.5}, "sites": [["Cu", "2a", 0, 0, 0], ["Cl", "4i", 0.2754, 0, 0.7706]]}}, "measured": ["Measured at an unlisted temperature: a = 6.904 Å, b = 3.299 Å, c = 6.635 Å and β = 119.50° (Burns and Hawthorne, American Mineralogist 78, 187, 1993; COD 9001506). The relaxed volume is 2.6% smaller. In the measured cell, the relaxed fractional coordinates put every atom within 0.05 Å of its measured place."], "notes_on_the_results": {"notes": ["Relaxed CuCl₂: space group C2/m, 3 atoms in the primitive cell, 21.35 Å³ per atom, 3.49 g/cm³", "Neighbours: Cu has 6 Cl (4 at 2.27 and 2 at 2.94 Å). Cl has 3 Cu (2 at 2.27 and 1 at 2.94 Å, the nearest two 93° apart). The shortest Cu–Cu distance is 3.29 Å.", "The strongest bonds, judged by their lengths, form chains, and the shortest contact between those is Cu–Cl at 2.94 Å.", "Formation energy: −0.767 eV per atom, from fcc Cu (space group Fm-3m) and Cl₂ molecules.", "Magnetism: antiferromagnetic, with no net moment. Spins are opposed in half of the Cu–Cu pairs at 3.29 Å and in 3/4 at 3.78 Å. The moments within atomic spheres, whose radii are about 0.4 of each atom's shortest bond and so grow with it, are Cu ±0.57; Cl ±0.16 and 0.00 μB.", "This is the lowest state found from ten collinear starts. On the structure relaxed from parallel spins, rougher runs with fewer k-points give the states these energies in meV per Cu, by the share of Cu–Cu pairs that are opposed: this order (half at 3.30 Å, 3/4 at 3.77 Å and 1/4 at 5.97 Å), −10.4; half at 3.30 Å, 1/4 at 3.77 Å and 1/4 at 5.97 Å, −10.3; half at 3.30 Å, 3/4 at 3.77 Å and 3/4 at 5.97 Å, −10.2; none at 3.30 Å, all at 3.77 Å and none at 5.97 Å, −4.5; parallel, 0; all at 3.30 Å, half at 3.77 Å and half at 5.97 Å, +13.3. With each relaxed and with the full k-points, this state lies 11.2 meV per Cu below parallel spins. The list leaves out further states, from −4.3 up.", "Band gap (r²SCAN+D3): 1.14 eV, indirect. The least direct gap is 1.22 eV. That is in the zone of the magnetic cell, which is 4 times as large as the crystal's primitive cell and folds its bands."]}, "run_times": {"this_calculation": ["r²SCAN+D3 single point, 13 runs: from 6 s (3 atoms, 144 k-points, spin-polarised) to 20 s (3 atoms, 784 k-points, spin-polarised) on 4 vCPUs, summing to 2.4 min.", "r²SCAN+D3 relaxation (3 atoms, 324 k-points, spin-polarised, 7 steps): 17 s on 4 vCPUs (AMD EPYC).", "r²SCAN+D3 relaxation, 4 runs (spin-polarised): from 6 s (3 atoms, 576 k-points, 2 steps) to 17 s (12 atoms, 216 k-points, 5 steps) on 16 vCPUs (AMD EPYC), summing to 39 s.", "r²SCAN+D3 single point with band energies, 3 runs (12 atoms, 216 k-points, spin-polarised): from 15 s (bands at 60 k-points) to 95 s (bands at 181 k-points) on 16 vCPUs, summing to 2.1 min.", "s-dftd3, D3 dispersion energies at several volumes (3 atoms): 1 s on 4 vCPUs (Intel Xeon).", "Together these used 55 vCPU-minutes."]}}